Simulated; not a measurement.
{"formula": "InAsS3", "space_group": "Pnma", "property": "shifts of the vibrations at Γ with pressure", "method": {"name": "harmonic modes at Γ, from force constants by displacements in r²SCAN+rVV10, in cells with 2% less and more volume, with the shape and atoms relaxed", "program": "The DFT code, with our own scripts for the modes and their slopes", "known_error": "In our tests on 14 insulators without moments, half of 62 measured slopes, all under 10 cm⁻¹ per GPa, were met within 0.4, and nine in ten within 1.1."}, "notes": ["A Grüneisen parameter is −d ln ν/d ln V, and a slope is that times the frequency over the bulk modulus, both at zero pressure and 0 K.", "Under 50 cm⁻¹ neither a Grüneisen parameter nor a slope counts as a value, since a small error in the forces can change them much.", "In our tests, two codes' Grüneisen parameters differed by up to 0.15 for lines above 170 cm⁻¹, and mostly by up to 0.4 for those from 90 to 150, and none under 90 was compared. For a line near 90 cm⁻¹ that pressure softens fast, they were −5.9 and −4.4.", "Polar modes are taken at their transverse frequencies.", "The remaining notes are on the crystal's structure and ground state.", "The gap in r²SCAN+rVV10 is typically 20 to 30% too narrow, by our tests."], "structure": {"cell": {"a": 9.501, "b": 3.68, "c": 13.216}, "sites": [["In", "4c", 0.1467, 0.25, 0.0414], ["As", "4c", 0.0479, 0.25, 0.634], ["S", "4c", 0.0011, 0.25, 0.8794], ["S", "4c", 0.1583, 0.25, 0.4807], ["S", "4c", 0.3162, 0.25, 0.2001]], "relaxed_in": "r²SCAN+rVV10", "starting_structure": "a guess, made by putting other elements into another crystal's structure, and relaxing or resizing it with learned potentials"}, "values": {"highest_mode_slope_cm-1_per_GPa": -11.2, "highest_mode_gruneisen_parameter": -0.67, "least_gruneisen_parameter_of_modes_from_50_cm-1": -0.85, "modes": [{"frequency_cm-1": 23, "symmetry": "B1u", "allowed_in": "infrared", "gruneisen_parameter": null, "slope_cm-1_per_GPa": null, "kinetic_energy_and_motion": "In 34%, S 33%, As 32%"}, {"frequency_cm-1": 35, "symmetry": "Au", "allowed_in": "neither Raman nor infrared", "gruneisen_parameter": null, "slope_cm-1_per_GPa": null, "kinetic_energy_and_motion": "In 41%, S 30%, As 30%"}, {"frequency_cm-1": 38, "symmetry": "B3u", "allowed_in": "infrared", "gruneisen_parameter": null, "slope_cm-1_per_GPa": null, "kinetic_energy_and_motion": "As 65%, S 31%"}, {"frequency_cm-1": 57, "symmetry": "B1u", "allowed_in": "infrared", "gruneisen_parameter": 2.5, "slope_cm-1_per_GPa": 6.6, "kinetic_energy_and_motion": "As 39%, In 36%, S 25%"}, {"frequency_cm-1": 59, "symmetry": "B2g", "allowed_in": "Raman", "gruneisen_parameter": -0.1, "slope_cm-1_per_GPa": -0.2, "kinetic_energy_and_motion": "In 77%, S 22%"}, {"frequency_cm-1": 64, "symmetry": "B3u", "allowed_in": "infrared", "gruneisen_parameter": 2.7, "slope_cm-1_per_GPa": 7.9, "kinetic_energy_and_motion": "In 71%, S 23%"}, {"frequency_cm-1": 65, "symmetry": "Ag", "allowed_in": "Raman", "gruneisen_parameter": 0.2, "slope_cm-1_per_GPa": 0.7, "kinetic_energy_and_motion": "In 67%, As 19%"}, {"frequency_cm-1": 66, "symmetry": "B1g", "allowed_in": "Raman", "gruneisen_parameter": 0.5, "slope_cm-1_per_GPa": 1.4, "kinetic_energy_and_motion": "As 61%, In 21%, S 18%"}, {"frequency_cm-1": 68, "symmetry": "B3g", "allowed_in": "Raman", "gruneisen_parameter": 0.7, "slope_cm-1_per_GPa": 2.1, "kinetic_energy_and_motion": "As 73%, S 16%"}, {"frequency_cm-1": 73, "symmetry": "Au", "allowed_in": "neither Raman nor infrared", "gruneisen_parameter": 1.2, "slope_cm-1_per_GPa": 3.9, "kinetic_energy_and_motion": "In 40%, As 37%, S 23%"}, {"frequency_cm-1": 73, "symmetry": "Ag", "allowed_in": "Raman", "gruneisen_parameter": 3.0, "slope_cm-1_per_GPa": 10.0, "kinetic_energy_and_motion": "As 49%, S 35%, In 16%"}, {"frequency_cm-1": 74, "symmetry": "B2g", "allowed_in": "Raman", "gruneisen_parameter": 3.1, "slope_cm-1_per_GPa": 10.5, "kinetic_energy_and_motion": "As 65%, S 32%"}, {"frequency_cm-1": 79, "symmetry": "B2u", "allowed_in": "infrared", "gruneisen_parameter": 1.4, "slope_cm-1_per_GPa": 5.1, "kinetic_energy_and_motion": "As 42%, In 39%, S 19%"}, {"frequency_cm-1": 82, "symmetry": "B3g", "allowed_in": "Raman", "gruneisen_parameter": -0.1, "slope_cm-1_per_GPa": -0.3, "kinetic_energy_and_motion": "In 74%"}, {"frequency_cm-1": 83, "symmetry": "B1g", "allowed_in": "Raman", "gruneisen_parameter": 0.1, "slope_cm-1_per_GPa": 0.2, "kinetic_energy_and_motion": "In 64%, As 25%"}, {"frequency_cm-1": 86, "symmetry": "Ag", "allowed_in": "Raman", "gruneisen_parameter": 0.2, "slope_cm-1_per_GPa": 0.9, "kinetic_energy_and_motion": "As 53%, S 27%, In 21%"}, {"frequency_cm-1": 99, "symmetry": "B2g", "allowed_in": "Raman", "gruneisen_parameter": 1.4, "slope_cm-1_per_GPa": 6.5, "kinetic_energy_and_motion": "As 60%, S 27%"}, {"frequency_cm-1": 140, "symmetry": "B3u", "allowed_in": "infrared", "gruneisen_parameter": 0.4, "slope_cm-1_per_GPa": 2.5, "kinetic_energy_and_motion": "In 42%, As 32%, S 25%"}, {"frequency_cm-1": 141, "symmetry": "B1u", "allowed_in": "infrared", "gruneisen_parameter": 0.5, "slope_cm-1_per_GPa": 3.0, "kinetic_energy_and_motion": "In 44%, As 30%, S 26%"}, {"frequency_cm-1": 153, "symmetry": "B2u", "allowed_in": "infrared", "gruneisen_parameter": 0.2, "slope_cm-1_per_GPa": 1.5, "kinetic_energy_and_motion": "S 69%, As 29%"}, {"frequency_cm-1": 153, "symmetry": "Au", "allowed_in": "neither Raman nor infrared", "gruneisen_parameter": 0.3, "slope_cm-1_per_GPa": 1.9, "kinetic_energy_and_motion": "S 69%, As 31%"}, {"frequency_cm-1": 166, "symmetry": "B2g", "allowed_in": "Raman", "gruneisen_parameter": 0.1, "slope_cm-1_per_GPa": 1.2, "kinetic_energy_and_motion": "In 69%, S 18%"}, {"frequency_cm-1": 167, "symmetry": "Ag", "allowed_in": "Raman", "gruneisen_parameter": 0.4, "slope_cm-1_per_GPa": 3.1, "kinetic_energy_and_motion": "In 61%, As 22%, S 17%"}, {"frequency_cm-1": 176, "symmetry": "Ag", "allowed_in": "Raman", "gruneisen_parameter": 0.91, "slope_cm-1_per_GPa": 7.3, "kinetic_energy_and_motion": "S 95%"}, {"frequency_cm-1": 176, "symmetry": "B1u", "allowed_in": "infrared", "gruneisen_parameter": 1.44, "slope_cm-1_per_GPa": 11.6, "kinetic_energy_and_motion": "S 83%"}, {"frequency_cm-1": 177, "symmetry": "B1g", "allowed_in": "Raman", "gruneisen_parameter": 0.66, "slope_cm-1_per_GPa": 5.3, "kinetic_energy_and_motion": "S 100%"}, {"frequency_cm-1": 181, "symmetry": "B3g", "allowed_in": "Raman", "gruneisen_parameter": 0.85, "slope_cm-1_per_GPa": 7.0, "kinetic_energy_and_motion": "S 100%"}, {"frequency_cm-1": 184, "symmetry": "B3u", "allowed_in": "infrared", "gruneisen_parameter": 1.99, "slope_cm-1_per_GPa": 16.7, "kinetic_energy_and_motion": "S 90%"}, {"frequency_cm-1": 189, "symmetry": "B2g", "allowed_in": "Raman", "gruneisen_parameter": 1.6, "slope_cm-1_per_GPa": 13.8, "kinetic_energy_and_motion": "S 93%"}, {"frequency_cm-1": 189, "symmetry": "B2u", "allowed_in": "infrared", "gruneisen_parameter": 1.06, "slope_cm-1_per_GPa": 9.2, "kinetic_energy_and_motion": "S 96%; stretches As–S"}, {"frequency_cm-1": 194, "symmetry": "Au", "allowed_in": "neither Raman nor infrared", "gruneisen_parameter": 1.22, "slope_cm-1_per_GPa": 10.8, "kinetic_energy_and_motion": "S 97%; stretches As–S"}, {"frequency_cm-1": 210, "symmetry": "B3g", "allowed_in": "Raman", "gruneisen_parameter": 0.81, "slope_cm-1_per_GPa": 7.8, "kinetic_energy_and_motion": "S 85%; stretches As–S"}, {"frequency_cm-1": 211, "symmetry": "B1g", "allowed_in": "Raman", "gruneisen_parameter": 0.89, "slope_cm-1_per_GPa": 8.6, "kinetic_energy_and_motion": "S 84%; stretches As–S"}, {"frequency_cm-1": 237, "symmetry": "Au", "allowed_in": "neither Raman nor infrared", "gruneisen_parameter": 0.16, "slope_cm-1_per_GPa": 1.8, "kinetic_energy_and_motion": "S 81%, In 19%"}, {"frequency_cm-1": 240, "symmetry": "B3u", "allowed_in": "infrared", "gruneisen_parameter": 0.3, "slope_cm-1_per_GPa": 3.4, "kinetic_energy_and_motion": "S 79%"}, {"frequency_cm-1": 240, "symmetry": "B2u", "allowed_in": "infrared", "gruneisen_parameter": 0.29, "slope_cm-1_per_GPa": 3.2, "kinetic_energy_and_motion": "S 83%, In 17%"}, {"frequency_cm-1": 246, "symmetry": "B1u", "allowed_in": "infrared", "gruneisen_parameter": 1.05, "slope_cm-1_per_GPa": 11.8, "kinetic_energy_and_motion": "S 77%, In 20%"}, {"frequency_cm-1": 248, "symmetry": "Ag", "allowed_in": "Raman", "gruneisen_parameter": 0.51, "slope_cm-1_per_GPa": 5.8, "kinetic_energy_and_motion": "S 81%, In 19%"}, {"frequency_cm-1": 249, "symmetry": "B2g", "allowed_in": "Raman", "gruneisen_parameter": 0.57, "slope_cm-1_per_GPa": 6.5, "kinetic_energy_and_motion": "S 80%, In 19%"}, {"frequency_cm-1": 257, "symmetry": "B3g", "allowed_in": "Raman", "gruneisen_parameter": 0.18, "slope_cm-1_per_GPa": 2.1, "kinetic_energy_and_motion": "S 85%"}, {"frequency_cm-1": 258, "symmetry": "B1g", "allowed_in": "Raman", "gruneisen_parameter": 0.2, "slope_cm-1_per_GPa": 2.4, "kinetic_energy_and_motion": "S 86%"}, {"frequency_cm-1": 260, "symmetry": "B3u", "allowed_in": "infrared", "gruneisen_parameter": -0.05, "slope_cm-1_per_GPa": -0.6, "kinetic_energy_and_motion": "S 86%"}, {"frequency_cm-1": 271, "symmetry": "B1u", "allowed_in": "infrared", "gruneisen_parameter": 0.51, "slope_cm-1_per_GPa": 6.4, "kinetic_energy_and_motion": "S 96%"}, {"frequency_cm-1": 279, "symmetry": "Ag", "allowed_in": "Raman", "gruneisen_parameter": 0.67, "slope_cm-1_per_GPa": 8.5, "kinetic_energy_and_motion": "S 86%"}, {"frequency_cm-1": 280, "symmetry": "B2g", "allowed_in": "Raman", "gruneisen_parameter": 0.57, "slope_cm-1_per_GPa": 7.3, "kinetic_energy_and_motion": "S 92%"}, {"frequency_cm-1": 295, "symmetry": "B3u", "allowed_in": "infrared", "gruneisen_parameter": 0.17, "slope_cm-1_per_GPa": 2.3, "kinetic_energy_and_motion": "S 90%"}, {"frequency_cm-1": 300, "symmetry": "B1u", "allowed_in": "infrared", "gruneisen_parameter": 0.03, "slope_cm-1_per_GPa": 0.4, "kinetic_energy_and_motion": "S 83%, In 17%"}, {"frequency_cm-1": 314, "symmetry": "Ag", "allowed_in": "Raman", "gruneisen_parameter": 0.04, "slope_cm-1_per_GPa": 0.6, "kinetic_energy_and_motion": "S 90%"}, {"frequency_cm-1": 316, "symmetry": "B1u", "allowed_in": "infrared", "gruneisen_parameter": -0.33, "slope_cm-1_per_GPa": -4.7, "kinetic_energy_and_motion": "S 70%, As 29%; stretches As–S"}, {"frequency_cm-1": 323, "symmetry": "B2g", "allowed_in": "Raman", "gruneisen_parameter": 0.43, "slope_cm-1_per_GPa": 6.4, "kinetic_energy_and_motion": "S 86%"}, {"frequency_cm-1": 329, "symmetry": "B3u", "allowed_in": "infrared", "gruneisen_parameter": 0.06, "slope_cm-1_per_GPa": 0.9, "kinetic_energy_and_motion": "S 69%, As 25%; stretches As–S"}, {"frequency_cm-1": 331, "symmetry": "Ag", "allowed_in": "Raman", "gruneisen_parameter": 0.1, "slope_cm-1_per_GPa": 1.6, "kinetic_energy_and_motion": "S 75%, As 23%; stretches As–S"}, {"frequency_cm-1": 333, "symmetry": "B2g", "allowed_in": "Raman", "gruneisen_parameter": 0.2, "slope_cm-1_per_GPa": 3.0, "kinetic_energy_and_motion": "S 73%, As 25%; stretches As–S"}, {"frequency_cm-1": 339, "symmetry": "Ag", "allowed_in": "Raman", "gruneisen_parameter": -0.62, "slope_cm-1_per_GPa": -9.7, "kinetic_energy_and_motion": "S 80%, As 18%; stretches As–S"}, {"frequency_cm-1": 341, "symmetry": "B2g", "allowed_in": "Raman", "gruneisen_parameter": -0.85, "slope_cm-1_per_GPa": -13.3, "kinetic_energy_and_motion": "S 78%, As 22%; stretches As–S"}, {"frequency_cm-1": 355, "symmetry": "B1u", "allowed_in": "infrared", "gruneisen_parameter": -0.74, "slope_cm-1_per_GPa": -11.9, "kinetic_energy_and_motion": "S 74%, As 25%; stretches As–S"}, {"frequency_cm-1": 364, "symmetry": "B3u", "allowed_in": "infrared", "gruneisen_parameter": -0.67, "slope_cm-1_per_GPa": -11.2, "kinetic_energy_and_motion": "S 73%, As 22%; stretches As–S"}], "bulk_modulus_GPa": 22, "percent_change_of_axes_for_1_percent_of_volume": {"a": 0.09, "b": 0.04, "c": 0.87}}, "ground_state": {"method": "r²SCAN+rVV10", "program": "dft", "energy_above_hull_meV_per_atom": 43, "magnetic_order": "none"}, "notes_on_the_results": {"notes": ["A separate calculation of its harmonic spectrum, by frozen waves, found no imaginary mode at its own wavevectors.", "The remaining notes are on the crystal's structure and ground state.", "An estimate puts this formula's other structure higher. It rests on a stored DFT result in the DFT code's r²SCAN, shifted by a fit to the scale of the DFT code's r²SCAN+rVV10. Only the shift depends on a structure that a learned potential relaxed."]}, "run_times": {"this_property": ["r²SCAN+rVV10 relaxation in a fixed cell, 8 runs (20 atoms, 84 k-points): from 20 s (4 steps) to 35 s (6 steps) on 16 vCPUs (AMD EPYC), summing to 3.7 min.", "r²SCAN+rVV10 finite-difference Γ-point phonons with their ground state, 4 runs (20 atoms): from 4.2 min (60 k-points) to 15 min (192 k-points) on 16 vCPUs, summing to 36 min.", "Together these used 11 vCPU-hours."]}}